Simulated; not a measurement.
{"formula": "Ag2NiI4", "space_group": "Fmm2", "property": "effective masses", "method": {"name": "r²SCAN+U+rVV10 without spin–orbit coupling or phonons, as the bare bands' conductivity masses, averaged over each edge's carriers at 300 K", "program": "The DFT code and BoltzTraP2 26.3.1"}, "notes": ["A carrier's mass is the harmonic mean over directions.", "The distance to the next band is the least at one k-point, among the states within 0.1 eV of the edge.", "The masses are averaged over magnetic domains.", "Spin–orbit coupling on its heavy atoms can change the masses markedly.", "The moments are held in their order, which a real crystal may have lost at 300 K. Another order, even of nearly the same energy, can halve or double a heavy mass.", "These masses can depend strongly on the U, and with the same U two codes differed by a quarter in one of our tests. Real carriers in such a crystal may hop as small polarons, which are left out.", "The remaining notes are on the crystal's structure and ground state.", "In our tests on five chlorides and bromides, the gap in r²SCAN with a U was up to 1.5 eV too narrow.", "With spin–orbit coupling a gap in r²SCAN+U+rVV10 is usually too narrow, so it needn't be nearer the real one than the gap without.", "r²SCAN+U+rVV10 can choose the wrong magnetic order, or give one to a crystal that really has none.", "With a U, an order of the d orbitals can distort a crystal far more than it really does."], "caution": "Some of these results are doubtful; see the notes after them.", "values": {"electron_mass_mₑ": 20, "electron_masses_by_direction_mₑ": {"along c": 15, "along b": 16, "along a": 49}, "electron_density_of_states_mass_mₑ": 15, "effective_density_of_conduction_states_at_300_K_per_cm3": 1.5e+21, "distance_to_the_next_conduction_band_of_its_spin_eV": 0.01, "hole_mass_mₑ": 0.64, "hole_masses_by_direction_mₑ": {"along b": 0.31, "along c": 0.97, "along a": 2.0}, "hole_density_of_states_mass_mₑ": 0.79, "effective_density_of_valence_states_at_300_K_per_cm3": 1.8e+19, "distance_to_the_next_valence_band_of_its_spin_eV": 0.15}, "structure": {"cell": {"a": 9.046, "b": 9.399, "c": 11.343}, "sites": [["Ag", "8b", 0.25, 0.25, 0], ["Ni", "4a", 0, 0, 0.2351], ["I", "8c", 0, 0.2458, 0.6495], ["I", "8d", 0.2383, 0, 0.3646]], "relaxed_in": "r²SCAN+U+rVV10 (U = 2.4 eV on Ni)", "starting_structure": "a calculated one from the Alexandria database"}, "ground_state": {"method": "r²SCAN+U+rVV10", "program": "dft", "energy_above_hull_meV_per_atom": 70, "magnetic_order": "antiferromagnetic"}, "notes_on_the_results": {"notes": ["The gap of these bands, 1.12 eV, is well under HSE06's, 1.93, but HSE06 can overstate the gaps of such compounds, so either may be the nearer.", "The magnetic cell is twice as large as the crystal's primitive cell. That folds the bands, so the next band can be the same one, brought from another wavevector.", "The remaining notes are on the crystal's structure and ground state.", "The crystal's relaxation began in space group I-42m with 7 atoms in the primitive cell, and didn't keep that symmetry."], "on_the_method": {"known_error": "We have no test on magnets or on bands as narrow as its electrons', whose masses depend strongly on the functional and the U, and whose real carriers often hop as small polarons."}}, "run_times": {"this_property": ["r²SCAN+U+rVV10 single point with band energies, 6 runs (14 atoms, 108 k-points, spin-polarised): from 59 s (bands at 1 k-point) to 6.6 min (bands at 320 k-points) on 16 vCPUs (Intel Xeon), summing to 23 min.", "BoltzTraP2, band interpolation and Boltzmann transport (14 atoms, 10 bands, 579 irreducible k-points): 6 s on 4 vCPUs (AMD EPYC).", "Together these used 6.2 vCPU-hours."]}}